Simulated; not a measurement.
{"what": "The passage of one Fe atom through graphene with a divacancy whose 4 rim atoms are replaced by O.", "series": ["Metals through graphene with a divacancy whose 4 rim atoms are replaced by O (the metal changes)", "Fe through openings in graphene (the opening changes)"], "method": "Plane-wave PAW DFT in our DFT code, with a smooth cutoff about 540 eV, Gaussian smearing of 0.05 eV, a dipole correction and a search for lower electronic states at each minimum and top. Structures, and every value that names no other method, are from r²SCAN+rVV10 on a shifted 2×2 k-mesh, at its own lattice constant. The values of HSE06+rVV10, rev-vdW-DF2, RPBE are single points at those structures, and not their own minima or saddles. HSE06's rVV10 has our DFT code's own fitted damping. RPBE has no dispersion. Each value under energies includes the change that r²SCAN+rVV10 gave on a shifted 4×4 k-mesh. The periodic cell is neutral, with one guest, and the sheet free-standing, with no substrate, metal film or field. Energies are static, with no zero-point or thermal terms, and with collinear spin and no spin–orbit coupling.", "search": "The learned potential PET-MAD-S 1.6 proposed the structures: it dropped the atom on up to ten spots of each face (or of one, where they're alike) and put it at 16 random places in the sheet, all within 2.5 Å of the defect's middle, and relaxed 9 ways through, of which 3 had their minima relaxed in DFT. The minima and tops given here were then relaxed in r²SCAN+rVV10, with every atom free and the cell fixed, the tops by a climbing elastic band. The atom was also dropped into the widest channel, and straight over the potential's best landing, in r²SCAN+rVV10 itself. The path is the lowest over all those hops, which may be joined through copies by symmetry. Hops that looked far lower than the highest weren't climbed. No path was tried on which the atom stays behind in place of one of the sheet's, so a lower route may exist. The hops include a band down the opening's middle, which r²SCAN+rVV10 climbed with no proposal.", "lab_check": "The barriers are unchecked, as we found no measured one for a metal's passage through a known opening. Against related measurements, mostly on supported sheets or bulk crystals, r²SCAN+rVV10 missed two of our marks. Taking a top under the free atom's energy plus 0.3 eV as passable, it gave 4 of 5 reported outcomes (3 of them inferred with DFT's help), but not the only one that was blocked, Au at bilayer silica. For K on graphene it gave a binding 46% (0.46 eV) stronger, and a height just over 7% lower, than those on graphite, against marks of 25% and 7%. It met our marks on 6 bond lengths in graphene's holes (1.2% off on average; 4 are EXAFS fits of N-doped carbon powders) and on adatoms' sites and magnetism (5 of 6 right, but not Co's site).", "known_errors": "The search can miss a lower path or minimum. A second one, with other random starts and twice the effort, moved 5 of 58 random cases' barriers by over 0.1 eV: one down by 0.4 eV (53%), and four up by 8 to 14%. Another learned potential led DFT to a barrier over 0.1 eV lower in 2 of 27 (by 4 to 5%), and to such a deeper minimum in 1 of 28 (by 7% of its binding). Cells about twice as large moved 10 barriers by 0.05 eV on average (1.5% of their mean, but 45% of the smallest), and their binding energies by up to 7%, though the cases that depend most on the k-mesh weren't among them. In 4 cases VASP, on the same structures, differed by up to 0.02 eV in the barrier (at most 8%) and up to 0.13 eV in the binding energy (29% of that one).", "definitions": "A minimum counts if the guest has pulled none of the sheet's atoms from its place and lies within 3.3 Å of the defect's axis, or else only where no other was found. A landing is the lowest such one that an atom dropped from that side relaxed into, which can lie within the sheet, or at which the proposed paths stopped at over 0.5 Å from the middle on that side, if the way from there has the same top. A barrier is the path's top over that landing, so it leaves out the energy to get away again afterwards. The binding energy is the free atom's and the empty sheet's, less that of the deepest minimum that counts, which needn't lie on the path. A height is over the sheet's middle plane, as that lies about the atom. The solid metal is bcc Fe.", "doubts": ["Some of these results are doubtful; see the notes after them."], "empty_sheet": {"cell": "C66O4", "unstrained_lattice_constant_A": 2.455, "faces_are_alike": true, "widest_straight_channel_radius_to_the_nuclei_A": 1.9, "buckling_A": 0.01, "cell_moment_muB": {"r²SCAN+rVV10": 0.0, "HSE06+rVV10": 0.0, "rev-vdW-DF2": 0.0, "RPBE": 0.0}, "work_function_of_the_upper_face_eV": 3.96, "about": "This is the lowest form that was found from starts near the plain cut. One whose atoms have hopped to other sites could be lower.", "largest_move_as_the_opening_relaxed_A": 0.1}, "free_atom_moment_muB": {"r²SCAN+rVV10": 4.0, "HSE06+rVV10": 4.0, "rev-vdW-DF2": 4.0, "RPBE": 4.0}, "outcome": "A trap lies on the path, out of which the atom has to climb about 1.8 eV in r²SCAN+rVV10, more than the barrier from above. In r²SCAN+rVV10 the cell's moment is 4 μB at the upper landing and 2 at the top, so the barrier assumes that the spin changes freely on the way. In its deepest minimum the guest has opened a bond of the sheet, and pushed one O 1.6 Å from its site. That minimum still counts, as each atom keeps at least half of its bonds.", "energies": {"barrier_from_above_eV": {"r²SCAN+rVV10": 1.03, "HSE06+rVV10": 1.61, "rev-vdW-DF2": 0.73, "RPBE": 0.82}, "binding_energy_eV": {"r²SCAN+rVV10": 1.87, "HSE06+rVV10": 1.34, "rev-vdW-DF2": 1.51, "RPBE": 0.84}, "top_over_the_free_atom_eV": {"r²SCAN+rVV10": -0.41, "HSE06+rVV10": 0.74, "rev-vdW-DF2": -0.51, "RPBE": 0.2}, "top_over_the_deepest_minimum_eV": {"r²SCAN+rVV10": 1.46, "HSE06+rVV10": 2.08, "rev-vdW-DF2": 1.0, "RPBE": 1.04}, "deepest_minimum_over_the_solid_metal_eV": {"r²SCAN+rVV10": 3.02}, "top_over_the_solid_metal_eV": {"r²SCAN+rVV10": 4.48}, "deepest_minimum_over_an_adatom_on_the_perfect_sheet_eV": {"r²SCAN+rVV10": -1.21, "HSE06+rVV10": -1.2, "rev-vdW-DF2": -0.97, "RPBE": -0.87}, "top_over_an_adatom_on_the_perfect_sheet_eV": {"r²SCAN+rVV10": 0.26, "HSE06+rVV10": 0.88, "rev-vdW-DF2": 0.04, "RPBE": 0.18}}, "agreement": {"barrier_from_above": "The 4 functionals span 0.88 eV (85% of r²SCAN+rVV10's value), and agree on the sign.", "binding_energy": "The 4 functionals span 1.03 eV (55% of r²SCAN+rVV10's value), and agree on the sign.", "top_over_the_free_atom": "The 4 functionals span 1.25 eV (305% of r²SCAN+rVV10's value), and differ in sign."}, "landing_from_above": {"height_A": 0.63, "nearest_neighbours_A": {"O": [1.88, 2.08], "C": [1.95, 2.11]}, "guest_hirshfeld_moment_muB": 3.39, "guest_bader_charge_e": 1.15, "sheet_bonds_opened": ["C–O from 1.38 to 2.64 Å"], "largest_move_of_a_sheet_atom_A": 1.61, "cell_moment_muB": {"r²SCAN+rVV10": 4.0, "HSE06+rVV10": 4.0, "rev-vdW-DF2": 4.0, "RPBE": 4.0}, "work_function_of_the_upper_face_eV": 3.97}, "deepest_minimum": {"height_A": -0.18, "nearest_neighbours_A": {"O": [1.88, 2.08], "C": [1.98]}, "guest_hirshfeld_moment_muB": 3.5, "guest_bader_charge_e": 1.26, "sheet_bonds_opened": ["C–O from 1.38 to 2.63 Å"], "largest_move_of_a_sheet_atom_A": 1.61, "cell_moment_muB": {"r²SCAN+rVV10": 4.0, "HSE06+rVV10": 4.0, "rev-vdW-DF2": 4.0, "RPBE": 4.0}, "work_function_of_the_upper_face_eV": 4.08}, "top_of_the_path": {"height_A": -0.31, "nearest_neighbours_A": {"O": [1.76, 1.91], "C": [1.88, 2.13]}, "guest_hirshfeld_moment_muB": 2.41, "guest_bader_charge_e": 1.2, "sheet_bonds_opened": ["C–O from 1.38 to 2.48 Å"], "largest_move_of_a_sheet_atom_A": 1.59, "cell_moment_muB": {"r²SCAN+rVV10": 2.0, "HSE06+rVV10": 2.0, "rev-vdW-DF2": 2.0, "RPBE": 2.0}, "work_function_of_the_upper_face_eV": 4.05, "energy_of_bending_the_sheet_alone_eV": 5.19}, "lower_minimum_with_an_atom_of_the_sheet_out_of_its_place": {"under_the_deepest_that_counts_eV": 0.31, "height_A": 0.28, "from_the_axis_A": 1.33, "nearest_neighbours_A": {"O": [1.58, 2.15], "C": [1.84, 1.86]}, "sheet_bonds_opened": ["C–O from 1.38 to 2.83 Å", "C–O from 1.38 to 2.80 Å"]}, "path": {"about": "From above to below, in r²SCAN+rVV10, without the finer mesh. Energies count from the landing from above, and the images' include the smearing's entropy.", "steps": [{"minimum_eV": 0.0, "height_A": 0.63, "nearest_neighbours_A": {"O": [1.88, 2.08], "C": [1.95, 2.11]}}, {"hop": "climbed", "top_eV": 0.57, "images_height_A": [0.63, -0.22, 0.28, -0.28, -0.18], "images_eV": [0.0, 0.23, -0.73, 0.57, -0.45], "images_cell_moment_muB": [4.0, 2.0, 2.0, 4.0, 4.0], "its_dips_relaxed": [{"minimum_eV": -0.76, "height_A": 0.28, "nearest_neighbours_A": {"O": [1.58, 2.15], "C": [1.84, 1.86]}}]}, {"minimum_eV": -0.45, "height_A": -0.18, "nearest_neighbours_A": {"O": [1.88, 2.08], "C": [1.98]}}, {"hop": "climbed", "top_eV": 0.41, "images_height_A": [-0.18, -0.22, -0.09, 0.08, 0.28], "images_eV": [-0.45, -0.27, 0.41, -0.57, -0.76], "images_cell_moment_muB": [4.0, 4.0, 2.0, 2.0, 2.0]}, {"minimum_eV": -0.76, "height_A": 0.28, "nearest_neighbours_A": {"O": [1.58, 2.15], "C": [1.84, 1.86]}}, {"hop": "climbed", "top_eV": 1.03, "images_height_A": [0.28, -0.2, -0.46, -0.31, 0.0], "images_eV": [-0.76, 0.28, 0.15, 1.03, 0.52], "images_cell_moment_muB": [2.0, 2.0, 2.0, 2.0, 2.0], "its_dips_relaxed": [{"minimum_eV": 0.03, "height_A": -0.21, "nearest_neighbours_A": {"O": [1.82, 2.0], "C": [1.98, 2.24]}}]}, {"minimum_eV": 0.52, "height_A": 0.0, "nearest_neighbours_A": {"O": [1.82, 1.82], "C": [1.91, 1.91, 2.27]}}, {"hop": "a copy of another by symmetry", "top_eV": 1.03, "images_height_A": [-0.0, 0.31, 0.46, 0.2, -0.28], "images_eV": [0.52, 1.03, 0.15, 0.28, -0.76], "images_cell_moment_muB": [2.0, 2.0, 2.0, 2.0, 2.0], "its_dips_relaxed": [{"minimum_eV": 0.03, "height_A": 0.21, "nearest_neighbours_A": {"O": [1.82, 2.0], "C": [1.98, 2.24]}}]}, {"minimum_eV": -0.76, "height_A": -0.28, "nearest_neighbours_A": {"O": [1.58, 2.15], "C": [1.84, 1.86]}}, {"hop": "a copy of another by symmetry", "top_eV": 0.41, "images_height_A": [-0.28, -0.08, 0.09, 0.22, 0.18], "images_eV": [-0.76, -0.57, 0.41, -0.27, -0.45], "images_cell_moment_muB": [2.0, 2.0, 2.0, 4.0, 4.0]}, {"minimum_eV": -0.45, "height_A": 0.18, "nearest_neighbours_A": {"O": [1.88, 2.08], "C": [1.98]}}, {"hop": "a copy of another by symmetry", "top_eV": 0.57, "images_height_A": [0.18, 0.28, -0.28, 0.22, -0.63], "images_eV": [-0.45, 0.57, -0.73, 0.23, 0.0], "images_cell_moment_muB": [4.0, 4.0, 2.0, 2.0, 4.0], "its_dips_relaxed": [{"minimum_eV": -0.76, "height_A": -0.28, "nearest_neighbours_A": {"O": [1.58, 2.15], "C": [1.84, 1.86]}}]}, {"minimum_eV": 0.0, "height_A": -0.63, "nearest_neighbours_A": {"O": [1.88, 2.08], "C": [1.95, 2.11]}}], "higher_paths_tops_eV": [1.28, 1.31, 1.48, 1.6]}, "structures": {"about": "Cartesian positions in Å, from r²SCAN+rVV10, of the guest and of 24 of the sheet's atoms about its way.", "cell": [[14.728, 0.0, 0.0], [-7.364, 12.755, 0.0], [0.0, 0.0, 14.0]], "empty": ["C -1.78 2.49 0.00", "O -0.58 1.81 0.00", "C -1.82 3.88 0.00", "C 1.82 -3.88 0.00", "O 0.58 -1.81 0.00", "C 1.78 -2.49 0.00", "O 1.86 0.41 0.00", "C 3.04 -0.30 0.00", "C 0.63 2.48 0.00", "C 1.84 1.78 0.00", "C -0.59 4.62 0.00", "C 0.63 3.90 0.00", "C 2.98 -1.72 0.00", "C 3.06 2.49 0.00", "C -4.27 -0.37 0.00", "C -4.30 -1.79 0.00", "C -3.06 -2.49 0.00", "C -3.04 0.30 0.00", "O -1.86 -0.41 0.00", "C -4.24 2.45 0.00", "C -2.98 1.72 0.00", "C -0.63 -3.90 0.00", "C -1.84 -1.78 0.00", "C -0.63 -2.48 0.00"], "landing_from_above": ["Fe -1.18 -0.18 0.18", "C -1.86 2.55 0.30", "O -0.63 1.83 0.24", "C -1.84 3.93 0.24", "C 1.83 -3.90 -0.10", "O 0.61 -1.90 -0.55", "C 1.80 -2.52 -0.24", "O 1.82 0.40 0.07", "C 3.03 -0.31 -0.02", "C 0.61 2.49 0.18", "C 1.81 1.78 0.11", "C -0.61 4.64 0.17", "C 0.61 3.91 0.16", "C 2.98 -1.73 -0.12", "C 3.04 2.49 0.10", "C -4.23 -0.32 0.07", "C -4.24 -1.75 -0.19", "C -3.04 -2.50 -0.43", "C -3.04 0.38 0.35", "O -1.62 -0.80 -1.54", "C -4.29 2.51 0.25", "C -3.06 1.79 0.33", "C -0.61 -3.97 -0.19", "C -1.76 -1.93 -0.85", "C -0.59 -2.62 -0.50"], "deepest_minimum": ["Fe -0.75 -0.26 -0.35", "C -1.84 2.53 -0.26", "O -0.60 1.82 -0.24", "C -1.83 3.90 -0.11", "C 1.84 -3.92 0.24", "O 0.61 -1.89 0.50", "C 1.82 -2.53 0.26", "O 1.82 0.39 -0.09", "C 3.04 -0.33 0.01", "C 0.63 2.49 -0.13", "C 1.82 1.78 -0.07", "C -0.60 4.63 -0.06", "C 0.62 3.91 -0.07", "C 2.99 -1.75 0.11", "C 3.06 2.48 -0.02", "C -4.27 -0.34 -0.32", "C -4.23 -1.76 -0.12", "C -3.00 -2.47 0.13", "C -3.13 0.42 -0.74", "O -2.19 -0.04 -1.53", "C -4.28 2.49 -0.15", "C -3.05 1.80 -0.36", "C -0.59 -3.99 0.34", "C -1.73 -1.83 0.34", "C -0.62 -2.61 0.41"], "top_of_the_path": ["Fe -1.29 0.55 -0.45", "C -1.92 2.52 0.04", "O -0.47 1.79 0.75", "C -1.84 3.91 0.12", "C 1.83 -3.89 -0.05", "O 0.60 -1.88 -0.43", "C 1.80 -2.51 -0.17", "O 1.87 0.40 0.14", "C 3.05 -0.31 0.02", "C 0.66 2.47 0.34", "C 1.86 1.78 0.18", "C -0.60 4.61 0.16", "C 0.62 3.89 0.21", "C 2.99 -1.73 -0.07", "C 3.07 2.49 0.11", "C -4.26 -0.33 -0.11", "C -4.25 -1.76 -0.31", "C -3.03 -2.50 -0.45", "C -3.11 0.45 0.01", "O -1.63 -0.81 -1.52", "C -4.35 2.53 0.23", "C -3.14 1.83 0.19", "C -0.61 -3.94 -0.12", "C -1.75 -1.92 -0.79", "C -0.58 -2.58 -0.41"]}, "notes_on_the_results": {"doubts": ["Another proposed path gave no reliable top, and could be lower."]}, "run_times": ["relaxation with r²SCAN+rVV10 in our DFT code (2 atoms): 4 s on 8 vCPUs (AMD EPYC).", "starting structures, relaxed by the learned potential PET-MAD-S 1.6 (70 atoms): 58 s on 4 vCPUs (AMD EPYC).", "r²SCAN+rVV10 relaxations in our DFT code, with searches for lower electronic states, 18 runs (70 to 71 atoms): 95 to 858 s each on 16 vCPUs (AMD EPYC, Intel Xeon).", "a search for resting places and paths, by the learned potential PET-MAD-S 1.6 (71 atoms): 846 s on 8 vCPUs (Intel Xeon).", "r²SCAN+rVV10 climbing elastic band in our DFT code, with a search for lower electronic states at its top, 10 runs (71 atoms): 668 to 3,419 s each on 16 vCPUs (AMD EPYC).", "single points in our DFT code, with searches for lower electronic states, by r²SCAN+rVV10, rev-vdW-DF2, RPBE, 5 runs (1 to 71 atoms): 259 to 684 s each on 16 vCPUs (AMD EPYC, Intel Xeon).", "HSE06+rVV10 single point in our DFT code, started from r²SCAN+rVV10's, with searches for lower electronic states, 5 runs (1 to 71 atoms): 24 to 40 s each on one H200.", "single points in our DFT code, with searches for lower electronic states, by r²SCAN+rVV10 (70 atoms): 205 s on 16 vCPUs (AMD EPYC).", "r²SCAN+rVV10 relaxation of the solid metal in our DFT code (1 atoms): 13 s on 8 vCPUs (AMD EPYC)."]}